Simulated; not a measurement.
{"formula": "Rb2PtI4Br2", "space_group": "I4/mmm", "property": "relaxed structure and formation energy", "method": {"name": "r²SCAN+rVV10", "program": "our DFT code"}, "notes": ["A learned potential took the relaxation's first steps, and DFT finished it. No distortion of lower symmetry was looked for, except any that an order of spins or orbitals brings, so the crystal may be unstable against one.", "The values with spin–orbit coupling rest on a further run, with no atom moved. All the others leave it out. In our tests on six compounds, our DFT code and VASP differed by 0.01 eV per atom on average in the coupling's effect on the formation energy.", "The hull is built from a list of measured and predicted phases of these elements, in the same method. Most of those were relaxed by a learned potential and then loosely by DFT, which in a few left the potential's cell as it was.", "In our tests the cohesive energies of 22 transition metals missed by 0.4 eV per atom on average, and a compound carries its elements' errors in proportion.", "The formation energy is relative to bcc Rb, fcc Pt, solid I₂ and solid Br₂.", "Our list of phases has no other structure of this formula, so none was compared."], "caution": "Some of these results are doubtful; see the notes after them.", "values": {"formation_energy_eV_per_atom": -0.993, "energy_above_hull_meV_per_atom": 8, "cohesive_energy_eV_per_atom": 2.83, "band_gap_eV": 0.45, "gap_is_direct": false, "least_direct_gap_eV": 0.52, "density_g_per_cm3": 5.26, "volume_Å3_per_atom": 36.26, "magnetic_order": "none", "formation_energy_with_spin_orbit_eV_per_atom": -0.982, "band_gap_with_spin_orbit_eV": 0.41, "least_direct_gap_with_spin_orbit_eV": 0.59, "dimensions_of_bonding": 3, "is_polar": false, "nearest_neighbours_Å": {"Pt–Br": 2.49, "Pt–I": 2.68, "Rb–I": 3.85}, "neighbours": {"Rb": "8 I at 3.85 Å and 4 Br at 3.91 Å [RbI₈Br₄ cuboctahedron]", "Pt": "2 Br at 2.49 Å and 4 I at 2.68 Å [PtBr₂I₄ octahedron]", "I": "1 Pt at 2.68 Å and 4 Rb at 3.85 Å", "Br": "1 Pt at 2.49 Å and 4 Rb at 3.91 Å"}, "lowest_mixture_of_other_formulas": [{"formula": "Rb2PtI6", "space_group": "Fm-3m", "share_of_atoms": 0.667, "formation_energy_eV_per_atom": -0.908, "structure_is_from": "the Materials Project"}, {"formula": "Rb2PtBr6", "space_group": "Fm-3m", "share_of_atoms": 0.333, "formation_energy_eV_per_atom": -1.187, "structure_is_by_analogy": true}], "energy_above_that_mixture_meV_per_atom": 8}, "structure": {"cell": {"a": 7.81, "c": 10.7}, "sites": [["Rb", "4d", 0, 0.5, 0.25], ["Pt", "2a", 0, 0, 0], ["I", "8h", 0.2428, 0.2428, 0], ["Br", "4e", 0, 0, 0.2332]], "relaxed_in": "r²SCAN+rVV10", "before_relaxation": {"source": "a calculated one from the Alexandria database", "space_group": "I4/mmm", "cell": {"a": 8.011, "c": 11.233}, "sites": [["Rb", "4d", 0, 0.5, 0.25], ["Pt", "2a", 0, 0, 0], ["I", "8h", 0.2388, 0.2388, 0], ["Br", "4e", 0, 0, 0.2242]]}}, "notes_on_the_results": {"notes": ["With a gap as narrow as this crystal's, r²SCAN+rVV10 can put the wrong valley lowest, as it does in Ge.", "No moments survive from a start with parallel spins.", "The band gap is indirect, from Γ to the zone-boundary point k = (0.5, 0.5, 0). The least direct gap lies at the zone-boundary point k = (0, 0, 1). Here k is in the reciprocal axes of the conventional cell.", "Spin–orbit coupling changes the gap by at most a third, and on average narrows the direct gaps by under a third of the least one, so the bands are taken not to be inverted by it.", "In r²SCAN+rVV10, a gap as narrow as this crystal's is often half the real one, or less."], "on_the_method": {"known_error": "On compounds with a large volume per atom in our tests, it missed measured formation enthalpies by 0.06 eV per atom and volumes by 1.7% on average. Its competing phases and elements may have used any of our builds. Put on one zero, their energies agreed within 0.13 meV per atom in nine of ten, but about one magnetic run in fifty ended in another state."}}, "run_times": {"relaxation_and_ground_state": ["The learned potential PET-MAD, first guess at the structure, which DFT may not use (9 atoms): 10 s on 4 vCPUs (AMD EPYC).", "Our DFT code, r²SCAN+rVV10 single point, 3 runs (9 atoms): from 9 s (3×3×3 k-mesh, spin-polarised) to 17 s (128 k-points) on 4 vCPUs, summing to 35 s.", "Our DFT code, r²SCAN+rVV10 relaxation, 2 runs (9 atoms): 7 s (5×5×5 k-mesh, 2 steps) and 11 s (75 k-points, 7 steps) on 16 vCPUs (AMD EPYC).", "Our DFT code, r²SCAN+rVV10 single point with band energies (9 atoms, 75 k-points, bands at 60 k-points): 8 s on 16 vCPUs (AMD EPYC).", "Our DFT code, r²SCAN+rVV10 single point with band energies, 2 runs (9 atoms, 75 k-points): 12 s (bands at 23 k-points) and 13 s (bands at 15 k-points) on 4 vCPUs (AMD EPYC).", "Our DFT code, r²SCAN+rVV10+SOC single point with band energies, 2 runs (9 atoms, 75 k-points): 11 s (bands at 9 k-points) and 14 s (with a search for the band edges over many further k-points) on 16 vCPUs (AMD EPYC).", "Together these used 18 vCPU-minutes."]}}